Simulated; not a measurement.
{"formula": "Zr2Pt2GaBi", "space_group": "I-42d", "property": "point defect", "of": {"defect": "Ga vacancy"}, "method": {"name": "r²SCAN supercell at one k-point, searched from several starting structures in PBEsol, corrected for its size, and set against HSE06's band edges", "program": "VASP 6.6.1, with our DFT code for the band edges and the permittivity, and pydefect 0.10.1 for the correction"}, "notes": ["The remaining notes are on the crystal's structure and ground state.", "In an intermetallic compound, boride, carbide or silicide of a transition metal, the gap in r²SCAN can be too wide as well as too narrow.", "With spin–orbit coupling a gap in r²SCAN is usually too narrow, so it needn't be nearer the real one than the gap without."], "caution": "Some of these results are doubtful; see the notes after them.", "values": {"host_band_gap_eV": 1.25, "stable_charges": [0, -1, -2, -3], "further_charges_may_be_stable": true, "transition_levels": [{"charges": "0/-1", "above_valence_band_eV": 0.72, "below_conduction_band_eV": 0.53}, {"charges": "-1/-2", "above_valence_band_eV": 0.81, "below_conduction_band_eV": 0.44}, {"charges": "-2/-3", "above_valence_band_eV": 0.96, "below_conduction_band_eV": 0.28}], "formation_energy_with_fermi_level_at_valence_band_top_eV": {"0": 3.17, "-1": 3.89, "-2": 4.7, "-3": 5.66}, "formation_energy_with_fermi_level_in_mid_gap_eV": 3.17, "growth_for_these_energies": {"favours_the_defect": "most", "chemical_potentials_from_elements_at_0_K_eV": {"Ga": -1.15}, "in_equilibrium_with": ["elemental Bi", "solid ZrPt from the Materials Project"]}, "opposite_growth": {"chemical_potentials_from_elements_at_0_K_eV": {"Ga": -0.51}, "in_equilibrium_with": ["elemental Bi", "solid ZrPtGa from the Materials Project"], "adds_to_formation_energy_eV": 0.64}, "unpaired_electrons": {"0": 3, "-1": 2, "-2": 1, "-3": 0}, "capture_of_a_carrier": {"charge_before": -1, "captures": "hole", "zero_phonon_line_eV": 0.72, "relaxation_energy_eV": 0.06, "mean_phonon_energy_meV": null, "huang_rhys_factor": null, "classical_barrier_to_nonradiative_capture_eV": null, "emission_peak_if_radiative_eV": 0.65, "emission_width_at_300_K_eV": 0.13}}, "structure": {"cell": {"a": 6.359, "c": 12.672}, "sites": [["Zr", "8c", 0, 0, 0.2442], ["Pt", "8d", 0.2343, 0.25, 0.125], ["Ga", "4a", 0, 0, 0], ["Bi", "4b", 0, 0, 0.5]], "relaxed_in": "r²SCAN", "starting_structure": "a calculated one from the Open Quantum Materials Database"}, "ground_state": {"method": "r²SCAN", "program": "our DFT code", "energy_above_hull_meV_per_atom": 0, "magnetic_order": "none"}, "notes_on_the_results": {"notes": ["Charges from +3 to −3 were calculated, in a supercell of 60 atoms whose images lie 11.9 Å apart. There, at one mean-value k-point, away from Γ, VASP relaxed 17 defect structures with PBEsol, and then, with r²SCAN, the best at each charge that the defect held. A relaxation stops, often at its first step in the second functional, once it is predicted to gain under 4 meV more in the first or 8 meV in the second, and that gain is counted. One that runs out of steps may have up to 50 meV left. The size correction (after Kumagai and Oba) uses a static permittivity of 22.", "Aligned by the mean electrostatic potential, HSE06's valence-band top lies 0.17 eV below r²SCAN's, and its conduction-band bottom 0.02 eV below r²SCAN's, whose gap is 1.09 eV with the supercell's settings. These values leave out spin–orbit coupling, which narrows the ground state's gap by 0.14 eV. Unless it is said below, a deep level stays put while those edges move, so its depth changes by that edge's shift.", "It isn't clear whether one of its orbitals shifts with a band edge from r²SCAN to HSE06, which leaves its donor level (between 0.85 and 1.25 eV below the conduction-band bottom) unsettled.", "At a charge of 0, with three unpaired electrons, its 4 nearest Pt (at first 2.69 Å away) move about 0.05 Å outwards, and its 6 nearest Zr (at first 3.09 to 3.18 Å away) move by under 0.05 Å on average. At a charge of −1, with two unpaired electrons, its 4 nearest Pt (at first 2.69 Å away) move about 0.1 Å outwards, and its 6 nearest Zr (at first 3.09 to 3.18 Å away) move about 0.05 Å inwards. At a charge of −2, with one unpaired electron and 66% of the atoms' spin on five Zr and one Pt, its 4 nearest Pt (at first 2.69 Å away) move about 0.1 Å outwards, and its 6 nearest Zr (at first 3.09 to 3.18 Å away) move about 0.05 Å inwards. At a charge of −3, its 4 nearest Pt (at first 2.69 Å away) move about 0.1 Å outwards, and its 6 nearest Zr (at first 3.09 to 3.18 Å away) move about 0.1 Å inwards.", "At a charge of −1 the defect can capture a hole from the valence-band top, which frees 0.72 eV. The atoms then move, by 1.9 amu^½ Å in mass-weighted distance, and give 0.06 eV to phonons, so the emission peaks at 0.65 eV. They relax too little within the cell for the phonons' energy to be told from noise, but by a classical estimate the band is 0.13 eV wide at half its height at 300 K. As it came, that energy is 17 meV, for a Huang–Rhys factor of 3.8, which is only for information. The two states' parabolas cross 1.7 eV up, which is the classical barrier to capture without light. Any error in HSE06's gap passes into these energies. With so little relaxation the barrier can't be told from noise either. In our tests in GaN, this method's emission peaks were 0.15 to 0.9 eV too low.", "That near the conduction-band bottom, and at so high a charge, (−2/−3) may not lie in the gap at all, given the error of the correction for the cell's size.", "These further numbers aren't settled. A state at a charge of +2 isn't counted, since a carrier is too loosely held for this method to be trusted on its energy. If it is counted, then by r²SCAN's own states, at +3, +2, +1, 0, −1, −2 and −3, (+2/0) lies 0.07 eV above the valence-band top. A carrier in a wide orbital is counted from its band edge there, and moves with it from r²SCAN to HSE06. The energy of so spread a hole depends on the cell. At its one k-point, the perfect crystal's highest filled level lies 0.15 eV below the valence-band top.", "These numbers aren't settled, and are only for information. With the Fermi level at the valence-band top, the formation energy came out at 3.43 eV at a charge of +3.", "The charges −1 and −2 are stable by 0.08 eV at most, which is within this method's error, so they may not all be stable. Each charge's spin was chosen at a k-point that splits degenerate levels, and in PBEsol unless another came close there, so a higher one may be the true one."], "on_the_method": {"known_error": "This sort of defect wasn't checked systematically, but donors' levels deeper than 0.1 eV were 0.4 eV from measured ones on average, and anion vacancies' 0.6 eV; formation energies were 0.5 eV off for Schottky and Frenkel pairs, nearly all in halides, and a like calculation of neutral oxygen vacancies was 0.8 eV off."}}, "run_times": {"this_property": ["Our DFT code, r²SCAN single point (12 atoms, 32 k-points): 12 s on 4 vCPUs (AMD EPYC).", "Our DFT code, HSE06 single point with band energies (12 atoms, 75 k-points, bands at 1 k-point): 83 s on 16 vCPUs (AMD EPYC).", "Our DFT code, r²SCAN single point with band energies (12 atoms, 75 k-points, bands at 4 k-points): 15 s on 4 vCPUs (AMD EPYC).", "Our DFT code, r²SCAN DFPT Γ-point phonons, permittivity and Born charges with their ground state (12 atoms, 5×5×5 k-mesh, further k-points of its own for the field's response): 84 s on 16 vCPUs (AMD EPYC).", "pydefect, finite-size charge corrections, 21 runs: 2 to 4 s each on 4 vCPUs (AMD EPYC), summing to 58 s.", "Its runs, timed or not, include those on the perfect crystal, and any on an element, but not those behind its hull of competing phases."]}}